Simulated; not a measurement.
{"property": "capture of carriers at a defect's level", "host": "monoclinic HfO₂", "formula": "HfO2", "space_group": "P2_1/c", "defect": "Ca on a site of Hf next to N on a site of O", "symbol": "Ca_Hf–N_O", "level": "(-1/-2)", "lies_on": "site 1 of O's 2 kinds (4 Hf at a mean 2.20 Å in the crystal)", "method": "Every value is calculated by DFT, and not measured, in our plane-wave PAW DFT code. Each is under its method's name: the screened hybrid HSE06; DD-r²SCAN, which is r²SCAN with a share of 1/ε∞ = 0.22 of unscreened exact exchange; the middle-range hybrid HISS; or plain r²SCAN, whose gap is too narrow. The cell has 144 sites, on r²SCAN's lattice, with one mean-value k-point and smooth cutoffs centred on 510 eV (HSE06 and HISS) and 540 eV (DD-r²SCAN and r²SCAN). Each charge's start came from a search of many sites, shapes and spins in r²SCAN and HSE06, on an earlier build. HSE06 relaxed those starts. To find two states that a downhill path joins, one charge's structure is then given the other charge and relaxed. Each method relaxed both states at those spins, and followed each along the line through the minima, with closed shells kept unpolarised. Lower electronic states were searched for at both minima's structures, and not at the other points. The points take a looser SCF tolerance than the default, which moved a test's energy by under 0.2 meV. Where the carrier leaves its orbital on the defect, the difference of the two curves is extended as a straight line. Levels have Kumagai and Oba's correction (Phys. Rev. B 89, 195205), and count from that method's own band edges. The ions beyond the cell are added, as a second vibration that a point charge displaces, to the relaxation energies, Huang–Rhys factors, light, barriers and cross-sections. Cross-sections follow Alkauskas, Yan and Van de Walle (Phys. Rev. B 90, 075202), on each method's anharmonic curves. All take HSE06's electron–phonon coupling with the bands within 26 meV of the edge, uncorrected for the cell's charge, and a point charge's Sommerfeld factor at HSE06's harmonic mean mass. That analysis is by our own code. There is no spin–orbit coupling, dispersion term, vibrational entropy or narrowing of the gap by vibrations.", "lab_check": {"result": "This kind missed most of the marks that were set before it was compared with measurements. Only its levels passed. The figures are HSE06's, mostly for Si, Ge and GaN, and no gate oxide or silicon nitride was checked.", "levels": "Passed in HSE06 and DD-r²SCAN, and missed in the other two. 55 of 57 were found, and missed by 0.13 eV on average (10% of the gap), and by up to 0.67. DD-r²SCAN's missed by 0.13, HISS's by 0.18 and r²SCAN's by 0.28. Differences within a host missed by 0.14 eV, which is 90% of their mean size, though those over 0.2 eV had the right sign in 93% of pairs. The only three in oxides (Ga₂O₃ and ZnO) were all about 0.4 eV too shallow (34 to 71% of their depth). HSE06's gaps of GaN and AlN are 8% too narrow, and the other hybrids' 5 to 16% too wide. Oxides' gaps may be further off.", "relaxation_energies": "Missed. 20 were too large by 0.17 eV on average (53% of the measured mean), as an offset and not a factor, and the other hybrids' were larger still. In GaN about 0.07 eV of that comes from how the measured ones are defined. Changes within a host were good to 28%, and those over 0.1 eV had the right sign in 96% of pairs. Ten phonon energies were 37% too low, largely as they leave out the ions beyond the cell.", "light": "Missed. All 16 energies were too low, by 0.45 eV on average (17%; DD-r²SCAN's missed by 12% and HISS's by 11%) and by up to 1.3 in ZnO, though changes over 0.2 eV within a host all had the right sign. Ten widths in GaN were within 11% on average, but their order was unreliable.", "cross_sections": "Missed badly. 30 of 44 got a value. The 16 that release under three times their relaxation energy were off by a median factor of 10, and by up to 10⁵. The other 14 were off by a median factor of about 6,000, and by up to 10¹⁰ or more, nearly all too low, as were all 7 at attractive centres.", "barriers": "Missed. The cross-sections' own had a value for only 11, which missed by 0.02 eV on average, or as much as their size. Of the 16 classical barriers on the curves, 8 were under 0.1 eV, and the rest were 0.12 to 2.3 eV. So a high barrier or a small cross-section here doesn't show that the real capture is slow."}, "known_error": "A random sample, of 69 levels of 25 defects, was repeated in HSE06 in a cell about twice as large, at one k-point. In gaps over 2 eV the levels moved by 0.3% of the gap on average, the relaxation energies by 1.5% of their mean and the barriers by 5% of theirs. In narrower gaps those were 1.3%, 7% and 27%, the last mostly in a few cases. Cross-sections typically moved under twofold, but at worst by over 10⁵ (in Ge). By the later, fuller set of those repeats, about one in nine distances between the minima, and one in seven Huang–Rhys factors, moved by 10% or more. Searching 26 crossings in all coordinates changed their barriers by about 20% of their mean, and lowered 5 by over 0.1 eV. In a small cell, VASP's HSE06 repeated 172 sums of the two relaxation energies to 0.3% of their mean in the wider gaps, and to 0.5% in the narrower. In one more it ended in another electronic state, and was 55% higher. A barrier that rests on an extended curve is rough. Searching 61 defects again, with three times the random moves, found a lower state at 7 of their 183 stable charges (4%).", "definitions": "Q is the mass-weighted distance along the straight line from the higher charge's minimum (x = 0) to the lower's (x = 1). A charge's relaxation energy is its energy at the other's structure above its own minimum. Its phonon energy is from the cell's curvature along Q about that minimum, and its Huang–Rhys factor counts the phonons in its relaxation. A barrier on the curves is the least classical energy at which the two states meet, with the carrier at its band's edge. Tunnelling or a crossing off the line can make a real activation energy far lower, and a repulsive centre's field adds to it. Marcus's is (released − λ)²/4λ, for the mean relaxation energy λ, where the two are within twofold. A capture is inverted if it releases more than the final charge's relaxation energy. Light's energies are vertical ones, between the level and that band's edge. They're given where they lie in the gap and both charges keep the carrier on the defect, and don't show that it glows. A width is at half height, for a Gaussian. It takes one vibration along the line for all those in the cell, and so is narrower than they would give wherever soft and stiff ones both take part. A cross-section is for direct capture by many phonons alone, into one final structure, and is the coefficient over √(3kT/m), with the density-of-states mass. It leaves out capture through excited or hydrogen-like states, other vibrations, Auger capture and light, so a real one can be far larger. The carrier is taken to be in its band, though many oxides trap holes by themselves. A host's atom between the sites, with an empty site beside it, has sometimes just swung aside by about 1 Å, with its bonds whole. A small v is a vacancy.", "notes_with_values_in_HSE06_unless_they_name_another_method": ["In this host HSE06 traps a hole with no defect, about 0.11 eV from its band's edge. So a defect binds one only by as much as its level is deeper than that.", "Some of these results are doubtful; see the notes after them."], "band_gap_eV": {"HSE06": 5.72, "DD-r²SCAN": 6.58, "HISS": 6.58, "r²SCAN": 4.59}, "level_above_valence_band_eV": {"HSE06": 1.69, "DD-r²SCAN": 1.83, "HISS": 2.06, "r²SCAN": 0.77}, "distance_between_the_minima_u½Å": {"HSE06": 5.29, "DD-r²SCAN": 5.28, "HISS": 5.35, "r²SCAN": 5.16}, "longest_move_of_an_atom_Å": {"HSE06": 0.79, "DD-r²SCAN": 0.79, "HISS": 0.8, "r²SCAN": 0.76}, "part_of_each_relaxation_energy_from_ions_beyond_the_cell_eV": 0.28, "states": [{"charge": -1, "net_spin_μB": 0, "structure_in_HSE06": "One Ca lies on a 7-fold site of Hf, with 6 O at 2.16 to 2.33 Å. One N lies 0.74 Å from a 4-fold site of O, with 1 O at 1.54 Å and 3 Hf at 2.11 to 2.27 Å. Those two atoms are 3.05 Å apart.", "relaxation_energy_eV": {"HSE06": 1.86, "DD-r²SCAN": 1.83, "HISS": 2.11, "r²SCAN": 1.19}, "phonon_energy_meV": {"HSE06": 64, "DD-r²SCAN": 62, "HISS": 69, "r²SCAN": 55}, "Huang_Rhys_factor": {"HSE06": 28.0, "DD-r²SCAN": 28.0, "HISS": 30.0, "r²SCAN": 20.0}}, {"charge": -2, "net_spin_μB": 1, "structure_in_HSE06": "One Ca lies on a 7-fold site of Hf, with 6 O at 2.17 to 2.36 Å and 1 N at 2.48 Å. One N lies on a 4-fold site of O, with 3 Hf at 2.14 to 2.19 Å, 1 Ca at 2.48 Å and 4 O at 2.60 to 2.76 Å. Those two atoms are 2.48 Å apart.", "relaxation_energy_eV": {"HSE06": 4.16, "DD-r²SCAN": 4.49, "HISS": 4.67, "r²SCAN": 3.97}, "phonon_energy_meV": {"HSE06": 33, "DD-r²SCAN": 34, "HISS": 34, "r²SCAN": 32}, "Huang_Rhys_factor": {"HSE06": 120.0, "DD-r²SCAN": 130.0, "HISS": 130.0, "r²SCAN": 120.0}}], "electron_capture": {"reaction": "Ca_Hf–N_O(-1) + e⁻ → Ca_Hf–N_O(-2)", "centre": "repulsive", "energy_released_eV": {"HSE06": 4.03, "DD-r²SCAN": 4.75, "HISS": 4.51, "r²SCAN": 3.82}, "barrier_rests_on_an_extended_curve_in": "HSE06, DD-r²SCAN, HISS and r²SCAN", "barrier_on_the_curves_eV": {"HSE06": 0.01, "DD-r²SCAN": 0.0, "HISS": 0.02, "r²SCAN": 0.01}, "emitted_light_eV": {"DD-r²SCAN": 0.26}, "no_cross_section": "No usable electron–phonon coupling was obtained."}, "hole_capture": {"reaction": "Ca_Hf–N_O(-2) + h⁺ → Ca_Hf–N_O(-1)", "centre": "attractive", "energy_released_eV": {"HSE06": 1.69, "DD-r²SCAN": 1.83, "HISS": 2.06, "r²SCAN": 0.77}, "barrier_on_the_curves_eV": {"HSE06": 0.02, "DD-r²SCAN": 0.0, "HISS": 0.0}, "absorbed_light_that_frees_the_carrier_eV": {"DD-r²SCAN": 6.32}, "doubts_on_the_cross_section": "The coupling was taken at a minimum beyond the stretch over which the curves follow one orbital, so it may be another orbital's. A value over 1.4e-14 cm² passes what s-wave scattering allows at 300 K, so it only shows that the capture is very fast.", "direct_multiphonon_cross_section_at_300_K_cm²": {"HSE06": 1.9e-12, "DD-r²SCAN": 2.6e-12, "HISS": 2.6e-12, "r²SCAN": 4.6e-14}, "its_range_among_the_hybrids_in_decades": 0.1, "in_HSE06": {"coupling_eV_per_u½Å": 0.024, "coupling_taken_at": "Ca_Hf–N_O(-1)", "Sommerfeld_factor_at_300_K": 30.0, "coefficient_at_300_K_cm³_per_s": 1.3e-05, "cross_section_cm²": {"150 K": 4.1e-12, "450 K": 1.2e-12}, "its_activation_energy_near_300_K_eV": -0.03}}, "agreement_between_methods": {"the_level_lies": {"in the gap's lower half": "HSE06, DD-r²SCAN, HISS and r²SCAN"}, "the_lower_barrier_on_the_curves_is": {"neither, within 0.05 eV or both too high": "HSE06, DD-r²SCAN and HISS", "the electron's": "r²SCAN"}, "the_electron's_capture_is": {"not inverted": "HSE06, HISS and r²SCAN", "inverted": "DD-r²SCAN"}, "the_hole's_capture_is": {"not inverted": "HSE06, DD-r²SCAN, HISS and r²SCAN"}, "range_of_λ_among_the_hybrids_as_percent_of_its_mean": 12}, "atoms_in_HSE06": {"orbital_that_takes_the_carrier": "By Löwdin's projections at x = 0.43 and one k-point, which can make like atoms differ, it has 56% on N1 (mostly p) and 23% on O1 (mostly p), and 1% on the half of the atoms that is furthest from the defect.", "bonds_and_near_distances_that_change_most_Å_from_-1_to_-2": ["O1–N1 1.536 → 2.776", "Hf3–O1 3.006 → 3.600", "Ca1–N1 3.052 → 2.483", "Hf5–O1 2.386 → 2.040", "Hf4–O1 2.254 → 2.040", "O11–Hf5 2.127 → 2.244"], "columns": "atom | place at x = 0, in Å from the defect's middle | move to x = 1, in Å | moments at x = 0 and 1, in μB | Bader charges likewise", "nearest_atoms": ["Ca1 | 0.82 -0.79 1.02 | -0.01 0.01 -0.04 | 0.00 0.04 | 1.58 1.58", "N1 | -0.82 0.79 -1.02 | 0.34 -0.37 0.24 | 0.00 0.72 | -1.03 -1.32", "O1 | -1.73 1.91 -1.52 | -0.44 0.63 0.17 | 0.00 0.03 | -0.99 -1.35", "Hf1 | -1.40 1.86 0.69 | 0.00 0.00 -0.12 | 0.00 0.02 | 2.69 2.73", "O2 | 2.71 -1.80 1.28 | -0.03 -0.04 0.02 | 0.00 0.00 | -1.35 -1.35", "O3 | 1.87 0.95 0.18 | 0.11 -0.03 0.02 | 0.00 0.03 | -1.36 -1.34", "Hf2 | -1.05 -1.14 -2.13 | 0.05 -0.05 0.04 | 0.00 0.03 | 2.72 2.72", "O4 | 0.04 -2.15 -0.58 | 0.02 -0.13 0.03 | 0.00 0.02 | -1.41 -1.40", "Hf3 | 1.24 1.48 -1.68 | 0.01 -0.02 0.04 | 0.00 0.02 | 2.72 2.72", "O5 | 1.58 -0.05 3.05 | 0.00 0.02 -0.03 | 0.00 0.00 | -1.35 -1.35", "O6 | -0.86 0.46 2.05 | -0.02 0.02 -0.01 | 0.00 0.02 | -1.40 -1.40", "O7 | -0.40 -2.38 2.21 | 0.00 0.02 0.00 | 0.00 0.00 | -1.40 -1.40", "O8 | 0.12 0.39 -3.36 | -0.02 0.02 0.04 | 0.00 0.03 | -1.40 -1.40", "O9 | 0.11 3.12 -0.43 | 0.04 -0.06 -0.02 | 0.00 0.00 | -1.40 -1.41", "Hf4 | -3.92 1.37 -1.63 | 0.04 0.08 0.01 | 0.00 0.00 | 2.75 2.76", "Hf5 | -0.89 4.08 -2.08 | -0.09 -0.03 0.02 | 0.00 0.00 | 2.76 2.76", "O10 | -2.73 4.95 -2.21 | 0.02 0.18 -0.14 | 0.00 0.00 | -1.38 -1.37", "O11 | 0.08 5.56 -3.25 | 0.02 0.03 -0.02 | 0.00 0.00 | -1.40 -1.41"]}, "curves_in_HSE06": {"columns": "x | Q in u½Å | the cell's energy in eV above its own minimum, of Ca_Hf–N_O(-1) | of Ca_Hf–N_O(-2). Brackets mark a point that the curve leaves out, as one charge's electrons are changing their state there or before it, and a dash one that wasn't obtained.", "points": ["-0.32 | -1.71 | 2.677 | –", "-0.26 | -1.37 | 1.458 | –", "-0.19 | -0.99 | 0.625 | –", "-0.14 | -0.75 | 0.324 | (4.588)", "0.00 | 0.00 | 0.000 | (3.877)", "0.14 | 0.76 | 0.168 | 2.934", "0.29 | 1.51 | 0.491 | 1.963", "0.43 | 2.27 | 0.817 | 1.217", "0.57 | 3.02 | 1.078 | 0.675", "0.71 | 3.78 | 1.268 | 0.298", "0.86 | 4.54 | 1.418 | 0.075", "1.00 | 5.29 | 1.578 | 0.000", "1.20 | 6.33 | 1.893 | 0.139", "1.41 | 7.44 | 2.447 | 0.603", "1.62 | 8.56 | 3.295 | 1.410", "1.83 | 9.70 | (4.507) | 2.620"]}, "host_crystal": {"primitive_cell_Å": ["5.1136 0.0000 -0.0068", "0.0000 5.1816 0.0000", "-0.8647 0.0000 5.2237"], "supercell_matrix": [[-1, 2, -1], [1, 2, 1], [2, -1, -1]], "nearest_image_Å": 12.4, "means_over_directions_in_r²SCAN": {"optical_permittivity": 4.55, "static_permittivity": 17.6, "mean_longitudinal_optical_phonon_meV": 83}, "masses_of_one_band_and_valley_in_HSE06": {"electron": {"density_of_states": 1.6, "harmonic_mean": 1.3}, "hole": {"density_of_states": 3.1, "harmonic_mean": 2.7}}}, "notes_on_the_results": {"notes_with_values_in_HSE06_unless_they_name_another_method": ["This Ca_Hf–N_O(-1) lies 0.70 eV above the lowest that was found at that charge, which lies on site 2 of O's 2 kinds (3 Hf at a mean 2.08 Å in the crystal). The level between the two charges' lowest states, which needs a change of site, is at 2.39 eV from the valence band's edge.", "Ca_Hf–N_O(-1) is never the lowest charge (a negative U), by at least 0.07 eV: 0 and -2 are equal at 2.46 eV from the valence band's edge, though their lowest states and its own aren't all on one kind of site.", "At the other charge's structure Ca_Hf–N_O(-1) has a lower electronic state than the one whose values are given: by 0.57 eV in HSE06 (net spin 2 μB), 0.77 eV in DD-r²SCAN (net spin 2 μB), 0.82 eV in HISS (net spin 2 μB) and 0.47 eV in r²SCAN (net spin 2 μB).", "In HSE06, DD-r²SCAN, HISS and r²SCAN the carrier changes its orbital on the defect between the minima. The curves keep to one orbital, so barriers beyond that change are less sure.", "In HSE06, DD-r²SCAN, HISS and r²SCAN an atom moves by over 0.6 Å, so one straight vibration describes the change only roughly."]}, "run_times": ["HSE06 relaxation and search for lower electronic states in our DFT code, 4 runs (144 atoms): 33 to 70 s each on one H100.", "HSE06 in our DFT code: both charges' relaxations, the points of both curves, and the searches for lower electronic states (144 atoms): 314 s on one H100.", "HSE06 relaxation of the perfect supercell, and band edges in the primitive cell, in our DFT code (144 atoms): 19 s on one H200.", "HSE06 electron–phonon couplings with the band edges in our DFT code (144 atoms): 67 s on one H100.", "DD-r²SCAN in our DFT code: both charges' relaxations, the points of both curves, and the searches for lower electronic states (144 atoms): 377 s on one H100.", "DD-r²SCAN relaxation of the perfect supercell, and band edges in the primitive cell, in our DFT code (144 atoms): 17 s on one H200.", "HISS in our DFT code: both charges' relaxations, the points of both curves, and the searches for lower electronic states (144 atoms): 444 s on one H100.", "HISS relaxation of the perfect supercell, and band edges in the primitive cell, in our DFT code (144 atoms): 49 s on one H200.", "r²SCAN in our DFT code: both charges' relaxations, the points of both curves, and the searches for lower electronic states (144 atoms): 1,306 s on 32 vCPUs (Intel Xeon 6975P-C).", "r²SCAN relaxation of the perfect supercell, and band edges in the primitive cell, in our DFT code (144 atoms): 20 s on 32 vCPUs (AMD EPYC)."]}